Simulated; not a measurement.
{"formula": "ZrCuIn", "space_group": "P-62m", "property": "electric field gradients and quadrupole couplings", "method": {"name": "r²SCAN", "program": "dft", "known_error": "In our tests on 74 crystals, 83 quadrupole couplings of various elements lay typically 10% from the measured ones, and within 25% four times in five, though small ones can be far off."}, "notes": ["The gradients are for atoms at rest. Vzz is the tensor's principal value of largest size. A coupling is the size of eQVzz/h, for the isotope's tabulated quadrupole moment Q (Stone, IAEA, INDC(NDS)-0833, 2021). A site's number counts its element's sites in the structure's order.", "Spin–orbit coupling is left out, which can move the gradients at and beside In. In our tests it moved some heavy elements' by next to nothing, and Bi's in Bi₂Se₃ by over half."], "caution": "Some of these results are doubtful; see the notes after them.", "structure": {"cell": {"a": 6.896, "c": 4.026}, "sites": [["Zr", "3f", 0.4151, 0, 0], ["Cu", "1a", 0, 0, 0], ["Cu", "2d", "1/3", "2/3", 0.5], ["In", "3g", 0.7439, 0, 0.5]], "relaxed_in": "r²SCAN", "starting_structure": "a calculated one from the Alexandria database"}, "values": {"sites": {"Zr": {"Vzz_1e21_V_per_m2": -7.72, "asymmetry": 0.51, "isotope": "91Zr", "quadrupole_coupling_size_MHz": 32.8, "highest_NQR_line_MHz": 9.42}, "Cu1": {"Vzz_1e21_V_per_m2": -1.16, "asymmetry": 0.0, "Vzz_axis": "along c", "isotope": "63Cu", "quadrupole_coupling_size_MHz": 6.17, "highest_NQR_line_MHz": 3.09}, "Cu2": {"Vzz_1e21_V_per_m2": -4.28, "asymmetry": 0.0, "Vzz_axis": "along c", "isotope": "63Cu", "quadrupole_coupling_size_MHz": 22.8, "highest_NQR_line_MHz": 11.4}, "In": {"Vzz_1e21_V_per_m2": 5.61, "asymmetry": 0.91, "isotope": "115In", "quadrupole_coupling_size_MHz": 105, "highest_NQR_line_MHz": 16.2}}}, "ground_state": {"method": "r²SCAN", "program": "dft", "energy_above_hull_meV_per_atom": 17, "magnetic_order": "none"}, "notes_on_the_results": {"notes": ["By Löwdin's projections, Cu1's d orbitals hold 9.69 electrons, and dxy + dx²−y² − (dxz + dyz)/2 − dz² is −0.01, with z along the axis of Vzz; Cu2's d orbitals hold 9.66 electrons, and dxy + dx²−y² − (dxz + dyz)/2 − dz² is −0.01, with z along the axis of Vzz. These counts move charge from anions to cations, so they compare only between sites with like neighbours, and to about 0.03 electron. A positive imbalance makes Vzz more positive, but uneven p orbitals, which aren't counted, often outweigh it.", "At Zr and In, a coarser mesh of k-points may change the gradient by up to a quarter, or by 0.04 × 10²¹ V/m² where it is small.", "Where the asymmetry is near 1, Vzz's sign and axis say little.", "The remaining notes are on the crystal's structure and ground state.", "Another structure of this formula, one built by analogy with a form of ZrAuIn, in space group F-43m, lies 11 meV per atom below the crystal."]}, "run_times": {"this_property": ["r²SCAN single point with electric field gradients (9 atoms, 2,880 k-points): 43 s on 16 vCPUs (Intel Xeon).", "r²SCAN single point with electric field gradients (9 atoms, 1,296 k-points): 86 s on 4 vCPUs (Intel Xeon).", "r²SCAN single point (9 atoms, 588 k-points): 75 s on 4 vCPUs (Intel Xeon).", "Together these used 22 vCPU-minutes."]}}